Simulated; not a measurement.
{"formula": "V(C4O4)F·2H2O", "space_group": "P2_1/c", "property": "lattice thermal conductivity", "of": {"temperature_K": 300}, "method": {"name": "harmonic phonons by finite displacements in r²SCAN+U+rVV10", "program": "Our DFT code for the forces and phonopy 4.13 for the interpolation, with our own scripts for the force constants and sums", "known_error": "In our tests of r²SCAN, 11 of 136 crystals with a measured structure had an imaginary mode, and in 7 crystals whose lowest mode was at 20i to 73i cm⁻¹, VASP's lay within 9 cm⁻¹ of it."}, "notes": ["Wavevectors q are in the reciprocal axes of the conventional cell.", "The remaining notes are on the crystal's structure and ground state.", "In our tests on oxides, the gap in r²SCAN with a U missed measured ones by 0.5 eV on average, and was about as often too wide as too narrow.", "r²SCAN+U+rVV10 can choose the wrong magnetic order, or give one to a crystal that really has none."], "caution": "Some of these results are doubtful; see the notes after them.", "values": {"conductivity_W_per_m_K": null}, "structure": {"cell": {"a": 3.851, "b": 10.962, "c": 7.758, "beta": 103.7}, "sites": [["V", "2a", 0, 0, 0], ["H", "4e", 0.1341, 0.2326, 0.9864], ["H", "4e", 0.2139, 0.7016, 0.6849], ["C", "4e", 0.3269, 0.028, 0.3845], ["C", "4e", 0.4718, 0.0842, 0.5573], ["O", "4e", 0.0338, 0.6704, 0.5822], ["O", "4e", 0.1121, 0.067, 0.248], ["O", "4e", 0.434, 0.1862, 0.6223], ["F", "2b", 0.5, 0, 0]], "relaxed_in": "r²SCAN+U+rVV10 (U = 1 eV on V)", "starting_structure": "a measured one from the Crystallography Open Database"}, "ground_state": {"method": "r²SCAN+U+rVV10", "program": "our DFT code", "energy_above_hull_meV_per_atom": 180, "magnetic_order": "antiferromagnetic"}, "notes_on_the_results": {"notes": ["No conductivity was calculated, since the Boltzmann equation needs every phonon to be real.", "There are imaginary modes at 1 of the 8 wavevectors that were calculated. The lowest calculated mode is 25i cm⁻¹ at q = (1/2, 0, 0). It has 58% of its kinetic energy on O and 36% on F. F moves furthest. So the crystal would distort at 0 K, unless zero-point motion prevents it. Heat can make such a structure stable, which harmonic phonons can't show."]}, "run_times": {"this_property": ["Our DFT code, r²SCAN+U+rVV10 single point, 230 runs (spin-polarised): from 50 s (64 atoms, 48 k-points) to 10 min (128 atoms, 24 k-points) on 16 vCPUs, summing to 12 h.", "Our DFT code, PBEsol+U single point, 2 runs (64 atoms, 16 k-points, spin-polarised): 15 to 22 s each on 16 vCPUs (AMD EPYC).", "Our DFT code, PBEsol+U search for the lowest filling of the orbitals (64 atoms, 4 k-points, spin-polarised, light settings): 8.0 min on 4 vCPUs (Intel Xeon).", "Our DFT code, PBEsol+U relaxation, 3 runs (64 atoms, spin-polarised): from 18 s (20 k-points, 2 steps) to 82 s (60 k-points, 2 steps) on 16 vCPUs, summing to 2.4 min.", "Our DFT code, PBEsol+U single point with band energies, 3 runs (64 atoms, 60 k-points, spin-polarised): from 38 s (bands at 17 k-points) to 95 s (bands at 69 k-points) on 16 vCPUs, summing to 3.0 min.", "Our DFT code, PBEsol+U DFPT permittivity and Born charges with their ground state (64 atoms, 24 k-points, further k-points of its own for the field's response, spin-polarised): 2.9 min on 16 vCPUs (AMD EPYC).", "phonopy, phonon spectrum and thermal properties from given force constants (32 atoms): 33 s on 4 vCPUs (Intel Xeon).", "phonopy, phonon density of states from given force constants (32 atoms): 9 s on 4 vCPUs (Intel Xeon).", "Together these used 201 vCPU-hours."]}}